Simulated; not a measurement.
{"formula": "CaMgAsBr", "space_group": "R-3m", "property": "spin–orbit splittings at the band edges", "method": {"name": "r²SCAN with spin–orbit coupling", "program": "dft", "known_error": "In our tests on 11 semiconductors with no atom heavier than tellurium, r²SCAN's split-off energies were typically 5% under the measured ones (in Carrier and Wei, arXiv:cond-mat/0403409), while its gaps are usually too narrow, and its spin splittings have had only one test against measurement (Sakano et al., arXiv:1205.3005)."}, "notes": ["The bands, and so the gap, were made self-consistent with spin–orbit coupling, with no atom moved.", "The crystal has an inversion, which with time reversal keeps every level twofold, so no band's spins are split.", "Coordinates of k are in the reciprocal axes of the conventional cell.", "The remaining notes are on the crystal's structure and ground state.", "The gap in r²SCAN+rVV10 is typically 20 to 30% too narrow, by our tests."], "structure": {"cell": {"a": 4.313, "c": 39.591}, "sites": [["Ca", "6c", 0, 0, 0.0902], ["Mg", "6c", 0, 0, 0.3094], ["As", "6c", 0, 0, 0.3782], ["Br", "6c", 0, 0, 0.2053]], "relaxed_in": "r²SCAN+rVV10", "starting_structure": "a calculated one from the Alexandria database"}, "values": {"r²SCAN_gap_without_the_coupling_eV": 2.32, "r²SCAN_gap_with_the_coupling_eV": 2.24, "valence_top_at": "Γ", "conduction_bottom_at": "zone-boundary point k = (0, 0.5, 1)", "valence_spin_splitting_meV": 0, "valence_spin_splitting_coefficient_α_eV_Å": 0, "conduction_spin_splitting_meV": 0, "conduction_spin_splitting_coefficient_α_eV_Å": 0}, "ground_state": {"method": "r²SCAN+rVV10", "program": "dft", "energy_above_hull_meV_per_atom": 5, "magnetic_order": "none"}, "notes_on_the_results": {"notes": ["Without the coupling, neither edge is a threefold level that lies clear of the other bands, so no split-off energy is given."]}, "run_times": {"this_property": ["r²SCAN single point, 2 runs (8 atoms): 4 s (64 k-points) and 6 s (196 k-points) on 4 vCPUs (Intel Xeon).", "r²SCAN single point with band energies, 2 runs (8 atoms, 64 k-points): 13 s (bands at 48 k-points) and 14 s (bands at 20 k-points) on 4 vCPUs (Intel Xeon).", "r²SCAN+SOC single point with band energies (8 atoms, 64 k-points, with a search for the band edges over many further k-points): 17 s on 16 vCPUs (Intel Xeon).", "Together these used 7.0 vCPU-minutes."]}}